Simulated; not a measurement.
{"material": "amorphous SiO₂/largely crystalline HfO₂ with an oxide layer of 75% Ga and 25% Sm", "family": "dipole layers between amorphous silica and largely crystalline hafnia", "design": {"dopant": "Ga", "codopant": "Sm", "share": 25}, "added_cations_1e14_per_cm2": {"Ga": 5.44, "Sm": 1.81}, "method": "Learned potentials made this structure. NEP89 quenched the two films, and PET-MAD relaxed them, and then, with every mass set to 25 u, melted the middle of the stack at 5000 K, held it at 3200 K for 4.5 ps, cooled it to 1400 K in 9 ps and then to 100 K, and relaxed it. r²SCAN in our DFT code at 500 eV (PAW, Γ point, dipole correction) then relaxed it for up to 12 steps, towards 0.12 eV/Å. Atoms tagged 0 stayed where the potentials put them, and those tagged 2 moved as one body. The undoped stacks' and crystalline oxides' values were calculated beforehand in our DFT code, with the same PAW files. A threshold shift is the vacuum step of a blank, which is the same stack with a layer of HfO₂, less this stack's. The learned potential is poor for open 4f shells, so it melted Y in place of Sm, and only the DFT relaxation tells the two apart. There Sm is trivalent, with its 4f electrons held in the core, so their levels are left out of the gap.", "check_against_measurements": "This method missed its check: for six elements, differences between mean shifts were 0.32 V off, where 0.25 was allowed and predicting no change gives 0.44. That supports a large change's direction, and not its size. The other quantities are unchecked. No measured shift was compared for Ga. No measured shift was compared for Sm.", "limits": "There is no silicon channel, gate metal or fixed charge, and the layer was put at the interface by hand. The potentials have no explicit long-range electrostatics. PET-MAD's energies favour large dipoles more than r²SCAN's do, so it probably exaggerates differences between layers. The slab's free faces can set its gap. The melt's height is fixed by an assumed volume for each oxide, which the added thickness mostly repeats.", "note": "This is one small glass. Its step scatters from glass to glass by 0.6 to 1.2 V, depending on the layer, so only the mean of many is a prediction. A state's shares are as our DFT code divides it among the atoms, and another division would give other shares.", "caution": "Some of these results are doubtful; see the notes after them.", "zero_of_the_shifts": "The blank only adds HfO₂ to HfO₂, which should shift nothing, yet its vacuum step lies 0.26 ± 0.05 V from that of the stack with no layer, for an unknown cause. So the zero of these shifts is unsure by about that much, and those from the blank were mostly more negative than the measured ones. This layer's mean shift is negative from the blank and positive from the stack with no layer, so the calculation doesn't show which way it moves a threshold.", "threshold_shift_of_all_cells_V": {"mean": -0.118, "standard_error": 0.086, "cells": 127, "mean_from_the_stack_with_no_layer": 0.145}, "r2SCAN": {"vacuum_step_hafnia_less_silica_eV": -1.426, "slab_gap_eV": 3.761, "highest_filled_state_shares": {"O": 0.95, "Si": 0.01, "Hf": 0.01, "Ga": 0.01, "Sm": 0.01}, "lowest_empty_state_shares": {"O": 0.58, "Si": 0.05, "Hf": 0.09, "Ga": 0.26, "Sm": 0.03}, "threshold_shift_V": 0.659, "largest_force_left_eV_per_angstrom": 0.067, "dopants": {"Ga": {"effective_coordination_number": 4.04, "oxygen_bond_angstrom": 1.872, "share_of_its_oxygens_on_Si": 0.25, "share_of_its_oxygens_on_Hf": 0.5}, "Sm": {"effective_coordination_number": 6.74, "oxygen_bond_angstrom": 2.381, "share_of_its_oxygens_on_Si": 0.23, "share_of_its_oxygens_on_Hf": 0.77}}, "Si_O_Si_bridges": 44, "oxygens_on_one_Si": 8, "O_O_bonds": 0}, "structure_from_the_learned_potentials": {"cell_angstrom": [10.5, 10.5, 29.0], "elements": "O Si Si O O Si Si O O Si O O O O O O Si Si O O O O O Si O O O O O Si O O Si Si Si O O O O O Si O Si O O Si O Si O O O O O O Si Si Si O Si O Si O O O O O Si Si Si O O O O O Hf O O O O O Hf O Hf O Hf O O O O Hf O O O O O Hf O Hf Hf O Hf O O Hf Hf O O O O Hf O O Hf O O Hf Hf O Hf Hf O Hf Hf O O O Hf O O O O Hf O Hf O O Hf Hf O O O O O O Ga Sm O Ga O O O Sm O O O O Ga Ga O O O O Ga Ga", "tags": "10001001011011011111001100001111101001110010110010011001110010110010011122221221212122121122222112222121121211221221121211111121211221122211111111111111111111111111", "positions_angstrom": [[2.442, 1.553, 10.648], [0.858, 0.258, 6.674], [0.683, 7.931, 6.327], [0.767, 7.976, 7.957], [2.135, 5.932, 12.497], [5.648, 7.048, 6.581], [1.409, 3.101, 6.74], [8.348, 8.049, 15.384], [6.904, 7.275, 5.529], [3.323, 0.196, 10.156], [7.732, 10.393, 11.497], [8.52, 2.298, 8.202], [3.822, 6.215, 10.495], [2.579, 8.54, 14.891], [2.857, 6.079, 8.046], [9.542, 2.144, 13.362], [0.785, 5.406, 11.547], [3.898, 6.196, 12.112], [8.227, 8.102, 10.698], [2.384, 9.331, 9.984], [10.346, 3.455, 6.481], [1.143, 9.414, 5.793], [10.408, 4.237, 12.233], [8.999, 9.324, 11.374], [4.306, 6.373, 5.925], [8.108, 4.556, 6.98], [7.948, 8.412, 7.613], [8.141, 2.042, 5.729], [5.053, 10.182, 14.299], [7.714, 2.63, 9.579], [10.152, 6.516, 11.192], [3.677, 3.801, 9.431], [9.699, 8.338, 14.425], [8.178, 8.204, 5.993], [6.319, 0.126, 10.647], [1.36, 10.481, 8.197], [1.685, 6.778, 5.799], [4.711, 0.047, 11.086], [6.302, 9.428, 9.569], [7.997, 0.499, 14.682], [8.206, 0.493, 6.282], [6.148, 6.028, 7.729], [6.743, 5.146, 12.741], [6.993, 0.261, 7.377], [4.169, 7.603, 12.796], [8.894, 1.807, 14.838], [1.627, 2.932, 8.327], [8.802, 3.104, 6.806], [10.232, 9.5, 10.206], [5.395, 8.51, 7.31], [6.852, 3.969, 9.232], [7.585, 3.758, 12.69], [1.512, 5.048, 10.151], [9.749, 0.4, 6.797], [2.838, 5.842, 6.452], [2.863, 2.387, 9.271], [8.608, 6.567, 10.64], [7.432, 5.915, 11.504], [6.639, 9.308, 8.046], [1.596, 1.596, 6.106], [9.085, 3.236, 12.272], [2.412, 4.269, 6.167], [9.508, 9.003, 12.913], [6.571, 1.581, 10.008], [9.667, 7.594, 5.803], [8.064, 9.692, 5.288], [2.982, 5.281, 9.471], [0.899, 9.18, 9.048], [7.376, 5.182, 8.298], [8.505, 5.992, 9.135], [5.097, 5.147, 12.511], [3.762, 1.08, 8.776], [4.549, 6.545, 21.901], [4.219, 8.294, 23.712], [3.071, 10.044, 23.286], [7.028, 4.795, 23.666], [8.422, 4.847, 19.845], [9.472, 8.297, 23.709], [7.071, 10.048, 21.706], [3.014, 1.055, 15.924], [0.407, 1.295, 22.179], [0.497, 6.424, 18.036], [5.664, 4.794, 22.187], [8.349, 8.27, 19.44], [3.074, 3.044, 23.284], [1.776, 4.8, 23.662], [3.111, 4.609, 19.638], [7.077, 6.539, 21.704], [0.449, 3.108, 18.158], [7.188, 10.102, 19.501], [4.547, 3.045, 21.893], [4.545, 10.047, 21.901], [9.798, 6.548, 21.896], [1.774, 1.295, 23.652], [9.472, 4.8, 23.712], [1.928, 9.971, 19.529], [3.2, 8.348, 19.96], [8.327, 6.545, 23.289], [5.662, 1.297, 22.191], [9.47, 1.29, 23.708], [8.325, 3.046, 23.294], [8.86, 2.758, 10.728], [1.821, 3.049, 21.7], [1.872, 2.992, 19.59], [4.627, 4.918, 18.324], [7.077, 3.045, 21.708], [0.735, 1.234, 20.04], [9.797, 3.049, 21.904], [5.793, 9.812, 18.031], [1.833, 9.993, 16.172], [9.791, 10.045, 21.891], [7.03, 8.294, 23.658], [9.77, 4.792, 18.399], [1.821, 10.042, 21.699], [1.826, 6.544, 21.699], [7.161, 2.93, 19.654], [7.283, 6.568, 19.598], [4.216, 1.299, 23.712], [4.552, 8.254, 18.474], [3.074, 6.544, 23.287], [5.74, 4.741, 16.258], [9.742, 1.36, 18.026], [1.922, 6.554, 19.529], [5.892, 8.252, 20.089], [0.616, 4.837, 20.05], [0.614, 10.24, 17.887], [0.412, 4.799, 22.185], [5.69, 3.037, 18.237], [1.778, 8.297, 23.656], [10.004, 1.559, 16.026], [0.681, 8.349, 19.889], [8.325, 10.044, 23.288], [7.028, 1.299, 23.667], [6.919, 6.488, 15.981], [3.081, 1.445, 18.914], [4.218, 4.79, 23.707], [0.411, 8.298, 22.181], [5.66, 8.296, 22.188], [3.19, 5.835, 15.037], [6.001, 1.253, 20.122], [5.868, 4.869, 20.018], [5.92, 6.65, 18.047], [8.378, 10.245, 17.669], [7.99, 3.103, 15.245], [3.964, 4.256, 15.341], [6.765, 9.966, 15.958], [8.466, 1.31, 19.662], [1.868, 6.81, 14.361], [7.032, 5.897, 14.132], [4.24, 2.993, 14.097], [3.387, 6.568, 18.087], [9.707, 8.296, 17.735], [0.062, 9.217, 15.503], [5.602, 1.561, 16.248], [8.318, 3.143, 17.871], [5.551, 7.946, 15.732], [4.443, 1.336, 14.676], [6.766, 3.098, 16.552], [3.477, 3.64, 17.063], [8.384, 6.203, 17.521], [2.951, 9.366, 17.687], [0.077, 6.96, 14.254], [4.124, 1.889, 17.447], [4.38, 8.477, 14.363]]}, "structure_after_r2SCAN": {"cell_angstrom": [10.5, 10.5, 29.0], "elements": "O Si Si O O Si Si O O Si O O O O O O Si Si O O O O O Si O O O O O Si O O Si Si Si O O O O O Si O Si O O Si O Si O O O O O O Si Si Si O Si O Si O O O O O Si Si Si O O O O O Hf O O O O O Hf O Hf O Hf O O O O Hf O O O O O Hf O Hf Hf O Hf O O Hf Hf O O O O Hf O O Hf O O Hf Hf O Hf Hf O Hf Hf O O O Hf O O O O Hf O Hf O O Hf Hf O O O O O O Ga Sm O Ga O O O Sm O O O O Ga Ga O O O O Ga Ga", "tags": "10001001011011011111001100001111101001110010110010011001110010110010011122221221212122121122222112222121121211221221121211111121211221122211111111111111111111111111", "positions_angstrom": [[2.412, 1.541, 10.634], [0.858, 0.258, 6.674], [0.683, 7.931, 6.327], [0.767, 7.976, 7.957], [2.078, 5.919, 12.407], [5.648, 7.048, 6.581], [1.409, 3.101, 6.74], [8.172, 7.96, 15.21], [6.904, 7.275, 5.529], [3.298, 0.19, 10.147], [7.698, 10.385, 11.442], [8.52, 2.298, 8.202], [3.779, 6.209, 10.433], [2.382, 8.506, 14.716], [2.857, 6.079, 8.046], [9.542, 2.149, 13.276], [0.742, 5.405, 11.459], [3.845, 6.161, 12.038], [8.194, 8.109, 10.565], [2.364, 9.323, 9.995], [10.346, 3.455, 6.481], [1.143, 9.414, 5.793], [10.343, 4.262, 12.15], [8.951, 9.317, 11.282], [4.306, 6.373, 5.925], [8.108, 4.556, 6.98], [7.948, 8.412, 7.613], [8.141, 2.042, 5.729], [4.851, 10.149, 14.071], [7.693, 2.617, 9.557], [10.145, 6.55, 11.117], [3.675, 3.778, 9.426], [9.544, 8.232, 14.293], [8.178, 8.204, 5.993], [6.276, 0.136, 10.622], [1.36, 10.481, 8.197], [1.685, 6.778, 5.799], [4.678, 0.064, 11.082], [6.244, 9.435, 9.553], [7.94, 0.432, 14.42], [8.206, 0.493, 6.282], [6.148, 6.028, 7.729], [6.688, 5.102, 12.612], [6.993, 0.261, 7.377], [4.143, 7.574, 12.675], [8.814, 1.734, 14.689], [1.627, 2.932, 8.327], [8.802, 3.104, 6.806], [10.218, 9.511, 10.176], [5.395, 8.51, 7.31], [6.852, 3.969, 9.232], [7.534, 3.718, 12.544], [1.475, 5.015, 10.082], [9.749, 0.4, 6.797], [2.838, 5.842, 6.452], [2.854, 2.371, 9.264], [8.6, 6.582, 10.578], [7.42, 5.938, 11.444], [6.639, 9.308, 8.046], [1.596, 1.596, 6.106], [9.061, 3.223, 12.188], [2.412, 4.269, 6.167], [9.422, 8.92, 12.803], [6.534, 1.583, 9.974], [9.667, 7.594, 5.803], [8.064, 9.692, 5.288], [2.959, 5.247, 9.436], [0.899, 9.18, 9.048], [7.376, 5.182, 8.298], [8.536, 5.971, 9.094], [5.046, 5.096, 12.393], [3.745, 1.063, 8.768], [4.297, 6.461, 21.684], [3.967, 8.21, 23.494], [2.818, 9.961, 23.069], [6.776, 4.711, 23.448], [8.197, 4.762, 19.654], [9.22, 8.214, 23.492], [6.818, 9.964, 21.489], [2.845, 0.999, 15.724], [0.155, 1.211, 21.962], [0.33, 6.273, 17.826], [5.411, 4.71, 21.97], [8.089, 8.192, 19.274], [2.821, 2.96, 23.066], [1.524, 4.716, 23.445], [2.886, 4.53, 19.415], [6.824, 6.455, 21.487], [0.244, 3.038, 17.949], [6.946, 10.033, 19.303], [4.294, 2.961, 21.676], [4.293, 9.964, 21.684], [9.546, 6.464, 21.679], [1.522, 1.211, 23.435], [9.219, 4.716, 23.495], [1.737, 9.902, 19.323], [2.979, 8.276, 19.736], [8.074, 6.461, 23.072], [5.409, 1.213, 21.973], [9.217, 1.207, 23.49], [8.073, 2.962, 23.077], [8.873, 2.699, 10.667], [1.569, 2.965, 21.482], [1.65, 2.919, 19.383], [4.406, 4.838, 18.105], [6.825, 2.962, 21.49], [0.488, 1.165, 19.816], [9.545, 2.965, 21.686], [5.551, 9.776, 17.838], [1.61, 9.986, 15.983], [9.539, 9.961, 21.674], [6.778, 8.211, 23.44], [9.55, 4.694, 18.206], [1.569, 9.958, 21.481], [1.573, 6.46, 21.482], [6.928, 2.845, 19.451], [7.052, 6.481, 19.402], [3.964, 1.216, 23.494], [4.337, 8.184, 18.238], [2.821, 6.46, 23.07], [5.564, 4.656, 16.047], [9.551, 1.282, 17.901], [1.718, 6.463, 19.317], [5.639, 8.164, 19.869], [0.386, 4.739, 19.85], [0.434, 10.199, 17.709], [0.16, 4.715, 21.967], [5.469, 2.949, 18.024], [1.526, 8.213, 23.439], [9.892, 1.44, 15.888], [0.458, 8.266, 19.645], [8.072, 9.96, 23.071], [6.775, 1.215, 23.449], [6.727, 6.425, 15.834], [2.852, 1.366, 18.698], [3.966, 4.707, 23.489], [0.159, 8.215, 21.964], [5.407, 8.212, 21.97], [3.075, 5.802, 14.892], [5.748, 1.179, 19.904], [5.63, 4.786, 19.798], [5.706, 6.561, 17.836], [8.17, 10.208, 17.52], [7.873, 3.003, 15.09], [3.779, 4.182, 15.133], [6.607, 9.922, 15.725], [8.234, 1.245, 19.509], [1.724, 6.759, 14.251], [6.955, 5.812, 14.018], [4.007, 2.945, 13.859], [3.176, 6.49, 17.883], [9.548, 8.205, 17.578], [-0.125, 9.126, 15.367], [5.417, 1.534, 15.996], [8.107, 3.048, 17.686], [5.341, 7.88, 15.583], [4.234, 1.296, 14.457], [6.589, 3.031, 16.339], [3.274, 3.56, 16.844], [8.176, 6.11, 17.348], [2.729, 9.292, 17.461], [-0.073, 6.854, 14.152], [3.94, 1.814, 17.248], [4.185, 8.456, 14.23]]}, "notes_on_the_results": {"known_limit": "Where our DFT code holds a lanthanide's 4f shell in the core, it uses pslibrary's PAW files with an added f projector. That projector was set by agreement with VASP, so a repeat in VASP isn't wholly independent. "}, "run_times": ["melt and quench of 2 cells with the learned potential PET-MAD, 64 runs (164 atoms): 2,119 to 5,181 s each on 4 vCPUs (AMD EPYC, Intel Xeon).", "r²SCAN relaxation in our DFT code, 128 runs (164 atoms): 123 to 855 s each on 16 vCPUs (AMD EPYC, Intel Xeon).", "HSE06 single point in our DFT code, 4 runs (164 atoms): 440 to 937 s each on 16 vCPUs (AMD EPYC, Intel Xeon)."]}